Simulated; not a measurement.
{"formula": "Y10Ga3Sb3", "space_group": "P-62m", "property": "relaxed structure and formation energy", "method": {"name": "r²SCAN", "program": "dft", "known_error": "On alloys and other crystals with few anions or none in our tests, it missed measured formation enthalpies by 0.05 eV per atom and volumes by 1.5% on average. Its competing phases and elements may have used any of our builds. Put on one zero, their energies agreed within 0.13 meV per atom in nine of ten, but about one magnetic run in fifty ended in another state."}, "notes": ["A learned potential took the relaxation's first steps, and DFT finished it. No distortion of lower symmetry was looked for, except any that an order of spins or orbitals brings, so the crystal may be unstable against one.", "The values with spin–orbit coupling rest on a further run, with no atom moved and the spins started along c. All the others leave it out.", "The hull is built from a list of measured and predicted phases of these elements, in the same method. Most of those were relaxed by a learned potential and then loosely by DFT, which in a few left the potential's cell as it was.", "In our tests the cohesive energies of 22 transition metals missed by 0.4 eV per atom on average, and a compound carries its elements' errors in proportion.", "The states at the Fermi level are averaged over about 0.1 eV.", "A label such as Y1 counts that element's sites, in the structure's order.", "The formation energy is relative to hcp Y (ferromagnetic in r²SCAN, unlike the real metal; the moments lower that metal by about 40 meV per Y atom), α-Ga and rhombohedral Sb.", "Our list of phases has no other structure of this formula, so none was compared."], "caution": "Some of these results are doubtful; see the notes after them.", "values": {"formation_energy_eV_per_atom": -0.869, "energy_above_hull_meV_per_atom": 2, "cohesive_energy_eV_per_atom": 4.45, "band_gap_eV": 0.0, "states_at_fermi_level_per_eV_per_atom": 0.46, "unenhanced_sommerfeld_coefficient_mJ_per_K2_per_mol_of_atoms": 1.07, "density_g_per_cm3": 5.61, "volume_Å3_per_atom": 27.09, "magnetic_order": "ferromagnetic", "kind_of_order_is_decided_in_this_method": false, "net_moment_μB_per_formula_unit": 1.0, "formation_energy_with_spin_orbit_eV_per_atom": -0.869, "band_gap_with_spin_orbit_eV": 0.0, "states_at_fermi_level_with_spin_orbit_per_eV_per_atom": 0.45, "dimensions_of_bonding": 3, "is_polar": false, "nearest_neighbours_Å": {"Y–Ga": 3.01, "Y–Sb": 3.03}, "neighbours": {"Y1": "3 Ga (2 at 3.01 and 1 at 3.21 Å), 2 Sb at 3.54 Å and 10 Y (2 at 3.65, 4 at 3.74 and 4 at 3.88 Å)", "Y2": "3 Sb (2 at 3.03 and 1 at 3.18 Å), 2 Ga at 3.53 Å and 10 Y (2 at 3.63, 4 at 3.80 and 4 at 3.88 Å)", "Y3": "3 Ga at 3.12 Å, 8 Y at 3.13 to 3.80 Å and 3 Sb at 3.18 Å", "Ga": "9 Y at 3.01 to 3.53 Å", "Sb": "9 Y (2 at 3.03, 5 at 3.18 and 2 at 3.54 Å)"}, "shortest_distances_of_other_pairs_Å": {"Ga–Sb": 3.75}, "lowest_mixture_of_other_formulas": [{"formula": "Y5GaSb2", "space_group": "Pnma", "share_of_atoms": 0.75, "formation_energy_eV_per_atom": -0.957, "structure_is_by_analogy": true}, {"formula": "Y3Ga2", "space_group": "I4/mcm", "share_of_atoms": 0.234, "formation_energy_eV_per_atom": -0.653, "structure_is_from": "the Materials Project"}, {"formula": "Y", "share_of_atoms": 0.016}], "energy_above_that_mixture_meV_per_atom": 2}, "structure": {"cell": {"a": 8.756, "c": 6.529}, "sites": [["Y", "3f", 0.2408, 0, 0], ["Y", "3g", 0.7604, 0, 0.5], ["Y", "4h", "1/3", "2/3", 0.2399], ["Ga", "3f", 0.6069, 0, 0], ["Sb", "3g", 0.3967, 0, 0.5]], "relaxed_in": "r²SCAN", "before_relaxation": {"source": "a calculated one from the Alexandria database", "space_group": "P-62m", "cell": {"a": 8.785, "c": 6.516}, "sites": [["Y", "3f", 0.2396, 0, 0], ["Y", "3g", 0.7613, 0, 0.5], ["Y", "4h", "1/3", "2/3", 0.2412], ["Ga", "3f", 0.606, 0, 0], ["Sb", "3g", 0.397, 0, 0.5]]}}, "notes_on_the_results": {"notes": ["The relaxed crystal is itself among the listed phases, one from Alexandria.", "The magnetic order is undecided, since the lowest states are too close to rank with confidence. DFT often gives a metal weak moments that the real one lacks, so this one's may not be real."]}, "run_times": {"relaxation_and_ground_state": ["The learned potential PET-MAD, first guess at the structure, which DFT may not use (16 atoms): 12 s on 4 vCPUs (AMD EPYC).", "r²SCAN single point, 3 runs (16 atoms): from 24 s (150 k-points, light settings) to 48 s (288 k-points) on 4 vCPUs (AMD EPYC), summing to 1.9 min.", "r²SCAN single point, 10 runs (spin-polarised): from 20 s (16 atoms, 150 k-points, light settings) to 76 s (32 atoms, 75 k-points, light settings) on 16 vCPUs (AMD EPYC), summing to 6.9 min.", "r²SCAN relaxation (16 atoms, 150 k-points, 5 steps): 19 s on 16 vCPUs (AMD EPYC).", "r²SCAN single point with band energies (16 atoms, 288 k-points, bands at 68 k-points, spin-polarised): 89 s on 16 vCPUs (AMD EPYC).", "r²SCAN single point with density of states (16 atoms, 80 k-points, 640-point k-mesh for the density of states, spin-polarised): 44 s on 16 vCPUs (AMD EPYC).", "r²SCAN+SOC single point with density of states (16 atoms, 80 k-points, 640-point k-mesh for the density of states): 99 s on 16 vCPUs (AMD EPYC).", "Together these used 3.1 vCPU-hours."]}}